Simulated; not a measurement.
{"fragment": "SiI3CH2CHCH2", "formula": "SiC3H5I3", "face": "CoSi₂(110)", "about": "Part of a network of reactions for the thermal atomic layer deposition of CoSi2 on itself. The slab was cut from the crystal at rev-vdW-DF2's lattice (a = 5.349 Å), and is 7.6 Å thick, with its lowest 60% of atoms held and Co and Si outermost. In rev-vdW-DF2 its surface energy is 16% above that of the lowest face that was tried, (111), at chemical potentials midway between those of the film's equilibria with its two neighbouring solids. In rev-vdW-DF2's tests of this slab with Cl, CO and an adatom, a finer k-mesh than the energies' moved an energy of adsorption by up to 0.03 eV (1.8%), a wider cell (where the site was the same) by 0.02 eV (1.3%), and more held layers by 0.03 eV (1.8%), where the percentages are of those energies' mean size.", "method": "Plane-wave PAW DFT. rev-vdW-DF2 made the structures and vibrations, from starts that learned potentials proposed, and r²SCAN+rVV10, optB88-vdW and RPBE are single points on those structures. optB88-vdW is close kin to rev-vdW-DF2, so their agreement shows little, and RPBE has no dispersion, so it binds large fragments too weakly. A star marks what is adsorbed. Each fragment is alone in its cell on a clean face, where a film that grows is crowded and rough. Energies are electronic, with no zero-point energy unless they say so. The slab is Co30Si60, with its lowest 54 atoms held, in a cell of 1.21 nm² by 27.5 Å, with a dipole correction. Its k-mesh is 2×2 shifted for structures and 3×3 shifted for energies, which are extrapolated from a Gaussian smearing of 0.2 eV. Each energy had a search for lower electronic states. rev-vdW-DF2's also tested for a magnet, and the other methods have spin only where it found one. Free molecules and solids were relaxed in rev-vdW-DF2 too, in cells and meshes of their own, and each method has one cutoff for them and the slab. Atoms count as bonded within 1.22 times the sum of their covalent radii plus 0.1 Å, and hollows of different stacking aren't told apart. Wavenumbers are with the slab held still, so by the reduced mass the stretch of a bond to one of its atoms is too low, by up to about half where that atom is much the lighter.", "search": "The learned potential PET-MAD relaxed 112 starts, which were made by bringing the free molecule down onto the face, so a form that lies behind a barrier isn't among them. It then tried 96 changes to the lowest. Another learned potential relaxed 144 more starts. DFT relaxed 5 of the proposed structures.", "known_errors": ["Against 9 binding energies of H, O and small molecules on Ru, Rh and Ir, derived from measurements, the mean absolute error was 0.33 eV (29% of the mean size) in rev-vdW-DF2, 0.49 (43%) in r²SCAN+rVV10, 0.33 (29%) in optB88-vdW and 0.29 (25%) in RPBE. In rev-vdW-DF2, all of them were too strong. RPBE's error is mostly that of NH₃ and two alkanes, which it binds too weakly or not at all. In rev-vdW-DF2, 7 differences between them of over 0.2 eV (0.61 on average) were 25% off, and 100% had the right sign. So rev-vdW-DF2 missed our pass mark (0.2 eV and 25%, with differences under 50% off and 85% right in sign). Trends between faces are barely tested. No measured case had a halogen, a precursor or a large ligand, or was on Mo or a compound.", "A random 75 early fragments were searched again, about three times as hard and from another seed. In rev-vdW-DF2 that found a state over 0.1 eV lower (3% of a mean formation energy) in 6 of them, by at most 0.8 eV. The larger ones among them had had about 50 to 65 starts on PET-MAD, where later ones have 112."], "adsorption_energy_eV": {"reaction": "SiI3CH2CHCH2(g) → SiI3CH2CHCH2*", "rev-vdW-DF2": -1.74, "r²SCAN+rVV10": -2.01, "optB88-vdW": -1.83, "RPBE": 0.01, "range": "2.02 eV, 145% of their mean size (0.27 eV without RPBE)", "signs": "too near zero to tell"}, "formation_energy_eV": {"reaction": "3 CH4(g) + SiH4(g) + 3 HI(g) → SiI3CH2CHCH2* + 7 H2(g)", "rev-vdW-DF2": -0.94, "r²SCAN+rVV10": -0.93, "optB88-vdW": -1.12, "RPBE": 1.49, "range": "2.61 eV, 233% of their mean size (0.19 eV without RPBE)", "signs": "differ, but only by RPBE's"}, "desorption": {"about": "Whole, by detailed balance with an ideal gas, assuming that every collision sticks with no barrier, on 15 sites a nm². It may react sooner. The adsorbate's atoms vibrate harmonically on a rigid slab, with imaginary modes and those under 50 cm⁻¹ raised to that, which understates the entropy of what is loosely bound.", "°C": [200, 300, 400], "rev-vdW-DF2_zero_point_change_on_adsorbing_eV": 0.03, "free_energy_of_adsorption_at_10_Pa_eV": {"rev-vdW-DF2": [-0.1, 0.24, 0.57], "r²SCAN+rVV10": [-0.37, -0.03, 0.3], "optB88-vdW": [-0.19, 0.15, 0.48]}, "log10_rate_constant_per_s": {"rev-vdW-DF2": [2.5, 5.6, 7.8], "r²SCAN+rVV10": [-0.3, 3.3, 5.8], "optB88-vdW": [1.6, 4.9, 7.1], "range": [2.8, 2.3, 2.0]}, "unbound_at_this_structure_or_too_weakly_bound_for_a_rate_in": ["RPBE"]}, "in_rev-vdW-DF2": {"bonded": "C to 1 Si (×2); I to 1 Co", "bonds_to_the_slab_Å": {"C1–Si(s)": [1.93], "C4–Si(s)": [1.96], "I11–Co(s)": [2.68]}, "own_bonds_Å": {"C1–C4": 1.52, "C4–C6": 1.53, "C6–Si9": 1.88, "Si9–I10": 2.47, "Si9–I11": 2.54, "Si9–I12": 2.45}, "bader_charge_e": -1.12, "bader_charges_e": {"C1": -0.63, "C4": -0.54, "C6": -0.7, "Si9": 1.88, "I10": -0.45, "I11": -0.31, "I12": -0.45}, "work_function_eV": {"clean": 5.09, "with_it": 4.54}, "d_band_centre_of_the_bonded_atoms_when_clean_eV": -1.17, "largest_move_of_a_slab_atom_Å": 0.4, "wavenumbers_cm-1": "11 22 28 41 47 71 77 84 117 198 218 264 276 342 383 411 511 550 665 697 744 886 983 1051 1069 1115 1160 1184 1279 1338 1383 2850 2917 2923 2930 2962", "poses_and_their_eV_above_it_on_the_structures_mesh": [["C to 1 Si (×2); I to 1 Co", 0.0], ["C to 1 Si (×2); I to 1 Co", 0.04]], "structure_Å": "C1 0.00 0.00 1.67; H2 0.19 -1.08 1.61; H3 0.59 0.37 2.53; C4 -1.50 0.24 1.80; H5 -1.96 -0.46 2.52; C6 -1.88 1.67 2.15; H7 -1.70 2.35 1.30; H8 -2.96 1.76 2.39; Si9 -1.01 2.62 3.53; I10 -2.24 4.75 3.72; I11 1.32 3.23 2.74; I12 -0.86 1.39 5.64; Si(s) 0.64 0.76 0.01; Si(s) -2.23 -0.16 0.02; Co(s) 1.10 3.10 0.07"}, "run_times": ["a search for a fragment's poses with the learned potential PET-MAD (102 atoms): 1,025 s on 16 vCPUs (AMD EPYC).", "relaxations with a learned potential, and not DFT (102 atoms): 40 s on one shared H100.", "rev-vdW-DF2 relaxation of a slab, 6 runs (90 to 102 atoms): 25 to 872 s each on 16 vCPUs (AMD EPYC, Intel Xeon).", "rev-vdW-DF2 single point on a slab, with a search for lower electronic states, 3 runs (90 to 102 atoms): 54 to 509 s each on 16 vCPUs (AMD EPYC, Intel Xeon).", "r²SCAN+rVV10 single point on a slab, with a search for lower electronic states, 2 runs (90 to 102 atoms): 223 to 262 s each on 16 vCPUs (AMD EPYC, Intel Xeon).", "optB88-vdW single point on a slab, with a search for lower electronic states, 2 runs (90 to 102 atoms): 82 to 86 s each on 16 vCPUs (AMD EPYC).", "RPBE single point on a slab, with a search for lower electronic states, 2 runs (90 to 102 atoms): 65 to 96 s each on 16 vCPUs (AMD EPYC, Intel Xeon).", "rev-vdW-DF2 force constants of an adsorbate by finite differences in the DFT code, 2 runs (102 atoms): 493 to 1,734 s each on 16 vCPUs (AMD EPYC, Intel Xeon)."]}